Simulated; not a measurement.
{"material": "amorphous Ga₀.₆Ge₀.₄O₁.₇ on GaN", "family": "amorphous insulators on GaN and silicon carbide", "design": {"channel": "GaN", "host": "Ga", "guest": "Ge", "share": 0.4, "nitrogen": 0}, "what": "one periodic stack of amorphous Ga₀.₆Ge₀.₄O₁.₇ and GaN(0001), with two interfaces", "formula": "Ga148Ge19H18N120O89", "method": "Quenched from the melt with the learned potential PET-MAD, and partly relaxed in r²SCAN with the channel's inner planes held. The barriers use this stack's line-up, HSE06 edges for the channel, and dielectric-dependent PBE0 edges for the vibrating glass. The channel is two mirrored halves, whose backs are capped with hydrogen and face each other across a gap.", "check_against_measurements": {"summary": "Barriers for holes were compared with 18 photoemission values from three groups, mostly of simple oxides on GaN. A change of insulator within one group's values was 0.63 eV off, against 1.03 eV for predicting no change, but among the metal oxides alone it was hardly better than predicting no change. Barriers for electrons failed the same check (1.6 eV off, no better than no change), and oxynitrides, the interface's own dipole and the other properties are unchecked.", "properties": {"barrier for holes": {"bar": "missed, with an error in a change of 0.63 eV, where 0.5 was allowed and predicting no change gives 1.03", "least_change_taken_as_resolved": "0.65 eV"}}, "failed": {"barrier for electrons": "an error in a change of 1.63 eV, against a bar of 0.50 and 1.60 for predicting no change"}}, "known_limit": "Against 12 measured cases on GaN and SiC, ten of this method's conduction edges were within about 0.8 eV, as often high as low. MgO's was about 3 eV too low, and that of an oxide of Al and Ti 1.5 eV too high. So a change in the barrier for electrons between insulators was no better than predicting none.", "caveats": ["By our own rule, a cell is partly crystallised if its cations' strongest Bragg peak is over half a perfect crystal's. Glassy ones have 0.15 to 0.4 of it, and some lie between.", "The hybrid's gaps of these glasses can miss those of real films by about 2 eV either way. Silica's is 9.9 eV against a measured 8.9 (Afanas'ev and Stesmans, 2000), and MgO's barriers on GaN are 2.3 eV for holes and 0.1 for electrons, against a measured 1.2 and 2.8 (Supardan and colleagues, 2019)."], "against_photoemission": "This very pair wasn't compared. In the check's Ga₂O₃ on GaN, the insulator's conduction edge over the channel's valence edge is 0.38 eV below one group's measured value, and the barrier for holes is within 0.1 eV of one group's measured value. This design may miss by another amount.", "quench_ps": 13.8, "partly_crystallised": false, "strongest_bragg_peak_of_the_cations": 0.225, "barriers_ev": {"electrons": 1.073, "holes": 1.45}, "r2scan_gap_at_one_k_point_ev": 2.128, "largest_force_left_ev_angstrom": 0.13, "structure_from_learned_potential": {"lattice_angstrom": [[9.567, 5.524, 0.0], [-9.567, 5.524, 0.0], [0.0, 0.0, 47.821]], "sites_fractional": [["Ga", 0.0073, 0.5028, 0.5869], ["Ga", 0.172, 0.8371, 0.5862], ["Ga", 0.0033, 0.0052, 0.5849], ["Ga", 0.1709, 0.3364, 0.588], ["Ga", 0.336, 0.6668, 0.5893], ["Ga", 0.3375, 0.1695, 0.5852], ["Ga", 0.5044, 0.5005, 0.5854], ["Ga", 0.6738, 0.8375, 0.5862], ["Ga", 0.5025, 0.0053, 0.5865], ["Ga", 0.6757, 0.3384, 0.5872], ["Ga", 0.8438, 0.6741, 0.5877], ["Ga", 0.8375, 0.1695, 0.5843], ["N", 0.1755, 0.6723, 0.5739], ["N", 0.3369, 0.0032, 0.5726], ["N", 0.1715, 0.1703, 0.5729], ["N", 0.3384, 0.5046, 0.5735], ["N", 0.5029, 0.836, 0.5751], ["N", 0.5065, 0.3351, 0.5734], ["N", 0.6731, 0.6685, 0.5739], ["N", 0.8359, 0.0012, 0.5717], ["N", 0.6685, 0.1696, 0.5727], ["N", 0.8394, 0.5058, 0.5734], ["N", 0.0064, 0.8383, 0.5729], ["N", 0.0059, 0.3358, 0.573], ["Ga", 0.1683, 0.6673, 0.5329], ["Ga", 0.3336, 0.0002, 0.5321], ["Ga", 0.1672, 0.1676, 0.5323], ["Ga", 0.3334, 0.5008, 0.5328], ["Ga", 0.4997, 0.8331, 0.5333], ["Ga", 0.5014, 0.3336, 0.5324], ["Ga", 0.6681, 0.6669, 0.5327], ["Ga", 0.8334, 0.9998, 0.5317], ["Ga", 0.6665, 0.1672, 0.5323], ["Ga", 0.8341, 0.5009, 0.5329], ["Ga", 0.0005, 0.8335, 0.5324], ["Ga", 0.0013, 0.334, 0.5325], ["N", 0.0, 0.5, 0.519], ["N", 0.1667, 0.8333, 0.519], ["N", 0.0, 0.0, 0.519], ["N", 0.1667, 0.3333, 0.519], ["N", 0.3333, 0.6667, 0.519], ["N", 0.3333, 0.1667, 0.519], ["N", 0.5, 0.5, 0.519], ["N", 0.6667, 0.8333, 0.519], ["N", 0.5, 0.0, 0.519], ["N", 0.6667, 0.3333, 0.519], ["N", 0.8333, 0.6667, 0.519], ["N", 0.8333, 0.1667, 0.519], ["Ga", 0.0, 0.5, 0.4781], ["Ga", 0.1667, 0.8333, 0.4781], ["Ga", 0.0, 0.0, 0.4781], ["Ga", 0.1667, 0.3333, 0.4781], ["Ga", 0.3333, 0.6667, 0.4781], ["Ga", 0.3333, 0.1667, 0.4781], ["Ga", 0.5, 0.5, 0.4781], ["Ga", 0.6667, 0.8333, 0.4781], ["Ga", 0.5, 0.0, 0.4781], ["Ga", 0.6667, 0.3333, 0.4781], ["Ga", 0.8333, 0.6667, 0.4781], ["Ga", 0.8333, 0.1667, 0.4781], ["N", 0.1667, 0.6667, 0.4647], ["N", 0.3333, 1.0, 0.4647], ["N", 0.1667, 0.1667, 0.4647], ["N", 0.3333, 0.5, 0.4647], ["N", 0.5, 0.8333, 0.4647], ["N", 0.5, 0.3333, 0.4647], ["N", 0.6667, 0.6667, 0.4647], ["N", 0.8333, 1.0, 0.4647], ["N", 0.6667, 0.1667, 0.4647], ["N", 0.8333, 0.5, 0.4647], ["N", 0.0, 0.8333, 0.4647], ["N", 1.0, 0.3333, 0.4647], ["Ga", 0.1667, 0.6667, 0.4238], ["Ga", 0.3333, 1.0, 0.4238], ["Ga", 0.1667, 0.1667, 0.4238], ["Ga", 0.3333, 0.5, 0.4238], ["Ga", 0.5, 0.8333, 0.4238], ["Ga", 0.5, 0.3333, 0.4238], ["Ga", 0.6667, 0.6667, 0.4238], ["Ga", 0.8333, 1.0, 0.4238], ["Ga", 0.6667, 0.1667, 0.4238], ["Ga", 0.8333, 0.5, 0.4238], ["Ga", 0.0, 0.8333, 0.4238], ["Ga", 1.0, 0.3333, 0.4238], ["N", 0.0, 0.5, 0.4104], ["N", 0.1667, 0.8333, 0.4104], ["N", 0.0, 0.0, 0.4104], ["N", 0.1667, 0.3333, 0.4104], ["N", 0.3333, 0.6667, 0.4104], ["N", 0.3333, 0.1667, 0.4104], ["N", 0.5, 0.5, 0.4104], ["N", 0.6667, 0.8333, 0.4104], ["N", 0.5, 0.0, 0.4104], ["N", 0.6667, 0.3333, 0.4104], ["N", 0.8333, 0.6667, 0.4104], ["N", 0.8333, 0.1667, 0.4104], ["Ga", 0.0, 0.5, 0.3695], ["Ga", 0.1667, 0.8333, 0.3695], ["Ga", 0.0, 0.0, 0.3695], ["Ga", 0.1667, 0.3333, 0.3695], ["Ga", 0.3333, 0.6667, 0.3695], ["Ga", 0.3333, 0.1667, 0.3695], ["Ga", 0.5, 0.5, 0.3695], ["Ga", 0.6667, 0.8333, 0.3695], ["Ga", 0.5, 0.0, 0.3695], ["Ga", 0.6667, 0.3333, 0.3695], ["Ga", 0.8333, 0.6667, 0.3695], ["Ga", 0.8333, 0.1667, 0.3695], ["N", 0.1667, 0.6667, 0.3561], ["N", 0.3333, 1.0, 0.3561], ["N", 0.1667, 0.1667, 0.3561], ["N", 0.3333, 0.5, 0.3561], ["N", 0.5, 0.8333, 0.3561], ["N", 0.5, 0.3333, 0.3561], ["N", 0.6667, 0.6667, 0.3561], ["N", 0.8333, 1.0, 0.3561], ["N", 0.6667, 0.1667, 0.3561], ["N", 0.8333, 0.5, 0.3561], ["N", 0.0, 0.8333, 0.3561], ["N", 1.0, 0.3333, 0.3561], ["H", 0.3333, 1.0, 0.3348], ["H", 0.1667, 0.1667, 0.3348], ["H", 0.3333, 0.5, 0.3348], ["H", 0.5, 0.8333, 0.3348], ["H", 0.6667, 0.6667, 0.3348], ["H", 0.6667, 0.1667, 0.3348], ["H", 0.8333, 0.5, 0.3348], ["H", 0.0, 0.8333, 0.3348], ["H", 1.0, 0.3333, 0.3348], ["Ga", 0.9988, 0.4993, 0.9991], ["Ga", 0.1665, 0.837, 0.0003], ["Ga", 0.9983, 0.9958, 0.0006], ["Ga", 0.1669, 0.3334, 0.0006], ["Ga", 0.3341, 0.6701, 0.9996], ["Ga", 0.3312, 0.1702, 0.0007], ["Ga", 0.5002, 0.5067, 0.9995], ["Ga", 0.6682, 0.8352, 0.0019], ["Ga", 0.5004, 0.0058, 0.0011], ["Ga", 0.6672, 0.3367, 0.001], ["Ga", 0.8355, 0.6631, 0.9987], ["Ga", 0.8368, 0.1689, 0.0008], ["N", 0.1671, 0.6685, 0.0122], ["N", 0.3327, 0.0037, 0.014], ["N", 0.1635, 0.164, 0.0135], ["N", 0.3324, 0.5038, 0.0134], ["N", 0.5004, 0.8371, 0.0133], ["N", 0.4988, 0.3387, 0.0133], ["N", 0.6711, 0.6689, 0.0131], ["N", 0.834, 0.0006, 0.0139], ["N", 0.6689, 0.1686, 0.0134], ["N", 0.8341, 0.499, 0.0138], ["N", 0.9992, 0.831, 0.0137], ["N", 0.0013, 0.3354, 0.0139], ["Ga", 0.1665, 0.6665, 0.0537], ["Ga", 0.3329, 0.0004, 0.0545], ["Ga", 0.1663, 0.1662, 0.0544], ["Ga", 0.3333, 0.5006, 0.0542], ["Ga", 0.4998, 0.8337, 0.0544], ["Ga", 0.4999, 0.3343, 0.0542], ["Ga", 0.6679, 0.6664, 0.054], ["Ga", 0.8338, 0.0003, 0.0546], ["Ga", 0.6673, 0.1671, 0.0544], ["Ga", 0.8339, 0.5002, 0.0542], ["Ga", 0.9996, 0.8326, 0.0543], ["Ga", 0.0003, 0.334, 0.0543], ["N", 0.0, 0.5, 0.0677], ["N", 0.1667, 0.8333, 0.0677], ["N", 0.0, 0.0, 0.0677], ["N", 0.1667, 0.3333, 0.0677], ["N", 0.3333, 0.6667, 0.0677], ["N", 0.3333, 0.1667, 0.0677], ["N", 0.5, 0.5, 0.0677], ["N", 0.6667, 0.8333, 0.0677], ["N", 0.5, 0.0, 0.0677], ["N", 0.6667, 0.3333, 0.0677], ["N", 0.8333, 0.6667, 0.0677], ["N", 0.8333, 0.1667, 0.0677], ["Ga", 0.0, 0.5, 0.1086], ["Ga", 0.1667, 0.8333, 0.1086], ["Ga", 0.0, 0.0, 0.1086], ["Ga", 0.1667, 0.3333, 0.1086], ["Ga", 0.3333, 0.6667, 0.1086], ["Ga", 0.3333, 0.1667, 0.1086], ["Ga", 0.5, 0.5, 0.1086], ["Ga", 0.6667, 0.8333, 0.1086], ["Ga", 0.5, 0.0, 0.1086], ["Ga", 0.6667, 0.3333, 0.1086], ["Ga", 0.8333, 0.6667, 0.1086], ["Ga", 0.8333, 0.1667, 0.1086], ["N", 0.1667, 0.6667, 0.122], ["N", 0.3333, 1.0, 0.122], ["N", 0.1667, 0.1667, 0.122], ["N", 0.3333, 0.5, 0.122], ["N", 0.5, 0.8333, 0.122], ["N", 0.5, 0.3333, 0.122], ["N", 0.6667, 0.6667, 0.122], ["N", 0.8333, 1.0, 0.122], ["N", 0.6667, 0.1667, 0.122], ["N", 0.8333, 0.5, 0.122], ["N", 0.0, 0.8333, 0.122], ["N", 1.0, 0.3333, 0.122], ["Ga", 0.1667, 0.6667, 0.1629], ["Ga", 0.3333, 1.0, 0.1629], ["Ga", 0.1667, 0.1667, 0.1629], ["Ga", 0.3333, 0.5, 0.1629], ["Ga", 0.5, 0.8333, 0.1629], ["Ga", 0.5, 0.3333, 0.1629], ["Ga", 0.6667, 0.6667, 0.1629], ["Ga", 0.8333, 1.0, 0.1629], ["Ga", 0.6667, 0.1667, 0.1629], ["Ga", 0.8333, 0.5, 0.1629], ["Ga", 0.0, 0.8333, 0.1629], ["Ga", 1.0, 0.3333, 0.1629], ["N", 0.0, 0.5, 0.1763], ["N", 0.1667, 0.8333, 0.1763], ["N", 0.0, 0.0, 0.1763], ["N", 0.1667, 0.3333, 0.1763], ["N", 0.3333, 0.6667, 0.1763], ["N", 0.3333, 0.1667, 0.1763], ["N", 0.5, 0.5, 0.1763], ["N", 0.6667, 0.8333, 0.1763], ["N", 0.5, 0.0, 0.1763], ["N", 0.6667, 0.3333, 0.1763], ["N", 0.8333, 0.6667, 0.1763], ["N", 0.8333, 0.1667, 0.1763], ["Ga", 0.0, 0.5, 0.2172], ["Ga", 0.1667, 0.8333, 0.2172], ["Ga", 0.0, 0.0, 0.2172], ["Ga", 0.1667, 0.3333, 0.2172], ["Ga", 0.3333, 0.6667, 0.2172], ["Ga", 0.3333, 0.1667, 0.2172], ["Ga", 0.5, 0.5, 0.2172], ["Ga", 0.6667, 0.8333, 0.2172], ["Ga", 0.5, 0.0, 0.2172], ["Ga", 0.6667, 0.3333, 0.2172], ["Ga", 0.8333, 0.6667, 0.2172], ["Ga", 0.8333, 0.1667, 0.2172], ["N", 0.1667, 0.6667, 0.2306], ["N", 0.3333, 1.0, 0.2306], ["N", 0.1667, 0.1667, 0.2306], ["N", 0.3333, 0.5, 0.2306], ["N", 0.5, 0.8333, 0.2306], ["N", 0.5, 0.3333, 0.2306], ["N", 0.6667, 0.6667, 0.2306], ["N", 0.8333, 1.0, 0.2306], ["N", 0.6667, 0.1667, 0.2306], ["N", 0.8333, 0.5, 0.2306], ["N", 0.0, 0.8333, 0.2306], ["N", 1.0, 0.3333, 0.2306], ["H", 0.3333, 1.0, 0.252], ["H", 0.1667, 0.1667, 0.252], ["H", 0.3333, 0.5, 0.252], ["H", 0.5, 0.8333, 0.252], ["H", 0.6667, 0.6667, 0.252], ["H", 0.6667, 0.1667, 0.252], ["H", 0.8333, 0.5, 0.252], ["H", 0.0, 0.8333, 0.252], ["H", 1.0, 0.3333, 0.252], ["O", 0.5208, 0.9607, 0.7686], ["O", 0.4901, 0.0385, 0.6254], ["O", 0.4955, 0.5498, 0.9626], ["O", 0.9668, 0.9549, 0.9622], ["Ge", 0.244, 0.0504, 0.7931], ["Ga", 0.88, 0.5166, 0.9328], ["Ga", 0.4465, 0.6621, 0.8767], ["Ga", 0.0723, 0.3242, 0.6944], ["O", 0.38, 0.3624, 0.9138], ["O", 0.3512, 0.7977, 0.6763], ["O", 0.5038, 0.4933, 0.6249], ["Ga", 0.4781, 0.0507, 0.8914], ["Ge", 0.3286, 0.0257, 0.6433], ["O", 0.1564, 0.5006, 0.6797], ["O", 0.9171, 0.4697, 0.8586], ["O", 0.7276, 0.2434, 0.6769], ["Ge", 0.3848, 0.3419, 0.8783], ["Ga", 0.8427, 0.3101, 0.88], ["O", 0.8652, 0.8076, 0.9113], ["O", 0.0243, 0.7005, 0.9165], ["O", 0.1727, 0.8529, 0.9614], ["O", 0.9492, 0.1656, 0.6739], ["O", 0.0158, 0.4425, 0.7612], ["O", 0.443, 0.2368, 0.8632], ["O", 0.1581, 0.3211, 0.9629], ["Ge", 0.3399, 0.8542, 0.7592], ["O", 0.6852, 0.0052, 0.664], ["O", 0.2839, 0.4056, 0.7749], ["O", 0.086, 0.2868, 0.9149], ["O", 0.7561, 0.3851, 0.7297], ["Ga", 0.6329, 0.5869, 0.839], ["O", 0.5066, 0.1931, 0.9134], ["O", 0.1238, 0.0849, 0.9114], ["O", 0.1721, 0.9831, 0.8272], ["O", 0.1941, 0.696, 0.8346], ["O", 0.3083, 0.3044, 0.6782], ["O", 0.7857, 0.1348, 0.7621], ["O", 0.4557, 0.606, 0.6739], ["O", 0.3664, 0.665, 0.6288], ["Ge", 0.4984, 0.1939, 0.9486], ["O", 0.1867, 0.8776, 0.6248], ["O", 0.1548, 0.1066, 0.771], ["Ga", 0.0111, 0.8689, 0.6437], ["O", 0.6017, 0.1496, 0.8246], ["O", 0.4256, 0.0742, 0.6762], ["O", 0.8805, 0.8772, 0.6698], ["O", 0.0996, 0.4285, 0.8249], ["Ge", 0.9031, 0.9125, 0.7061], ["O", 0.5939, 0.8492, 0.8661], ["O", 0.3786, 0.8835, 0.9091], ["O", 0.9909, 0.4758, 0.9609], ["O", 0.3687, 0.7183, 0.9597], ["O", 0.8074, 0.1346, 0.6215], ["Ge", 0.43, 0.9457, 0.6977], ["O", 0.4881, 0.5178, 0.8657], ["O", 0.8307, 0.0282, 0.9093], ["O", 0.2171, 0.2816, 0.8618], ["Ga", 0.8341, 0.9924, 0.9464], ["O", 0.351, 0.1809, 0.6252], ["O", 0.4062, 0.1983, 0.7971], ["O", 0.598, 0.0241, 0.7137], ["O", 0.7759, 0.5203, 0.9014], ["O", 0.6642, 0.8468, 0.9618], ["Ga", 0.4609, 0.4191, 0.7043], ["O", 0.7146, 0.591, 0.7736], ["Ge", 0.8524, 0.3194, 0.749], ["O", 0.7917, 0.9801, 0.7149], ["Ge", 0.0315, 0.5449, 0.8297], ["Ga", 0.2325, 0.125, 0.6956], ["Ga", 0.7708, 0.4877, 0.7924], ["O", 0.8878, 0.6878, 0.6264], ["Ga", 0.9929, 0.8166, 0.9416], ["O", 0.4761, 0.0271, 0.9624], ["O", 0.5455, 0.7151, 0.9108], ["O", 0.3034, 0.6839, 0.7566], ["Ga", 0.71, 0.8352, 0.8028], ["Ge", 0.6835, 0.6693, 0.7462], ["O", 0.6851, 0.822, 0.625], ["Ge", 0.3099, 0.6284, 0.6658], ["Ge", 0.5127, 0.6953, 0.946], ["O", 0.6508, 0.4425, 0.8242], ["O", 0.0711, 0.0396, 0.7156], ["O", 0.3196, 0.9157, 0.7262], ["Ge", 0.596, 0.0015, 0.8462], ["O", 0.8883, 0.8799, 0.8076], ["O", 0.9308, 0.9979, 0.8652], ["O", 0.3437, 0.1911, 0.9614], ["Ga", 0.5419, 0.6655, 0.6398], ["Ga", 0.9752, 0.8972, 0.8396], ["O", 0.8707, 0.3497, 0.9174], ["O", 0.6683, 0.1258, 0.8756], ["Ge", 0.2406, 0.2666, 0.7522], ["Ga", 0.8773, 0.5161, 0.6397], ["Ga", 0.6668, 0.9617, 0.7448], ["O", 0.1771, 0.9974, 0.6658], ["O", 0.2459, 0.8987, 0.7822], ["Ga", 0.3256, 0.8581, 0.9442], ["O", 0.1745, 0.3489, 0.7273], ["Ga", 0.9918, 0.3238, 0.9425], ["Ga", 0.6614, 0.1228, 0.7905], ["O", 0.5736, 0.6809, 0.8185], ["O", 0.0362, 0.7989, 0.8635], ["Ge", 0.7811, 0.1183, 0.6927], ["O", 0.5271, 0.5637, 0.7289], ["O", 0.8668, 0.6505, 0.9614], ["O", 0.7145, 0.3429, 0.6253], ["O", 0.7769, 0.7167, 0.8625], ["Ga", 0.7623, 0.8615, 0.8853], ["O", 0.98, 0.995, 0.6231], ["O", 0.948, 0.5895, 0.8049], ["O", 0.745, 0.3168, 0.7803], ["Ga", 0.1979, 0.4933, 0.7579], ["Ga", 0.6745, 0.1614, 0.641], ["Ge", 0.7409, 0.3979, 0.6938], ["O", 0.5897, 0.3993, 0.6851], ["Ga", 0.5148, 0.2559, 0.8281], ["Ga", 0.8365, 0.0043, 0.6442], ["O", 0.0253, 0.5187, 0.624], ["Ga", 0.2225, 0.2474, 0.934], ["O", 0.6521, 0.3289, 0.9627], ["O", 0.6721, 0.8137, 0.7628], ["O", 0.3499, 0.2452, 0.7269], ["Ge", 0.8957, 0.6891, 0.8892], ["Ge", 0.1484, 0.3957, 0.8576], ["O", 0.8798, 0.5359, 0.677], ["O", 0.8318, 0.7541, 0.7241], ["Ga", 0.2165, 0.8572, 0.8464], ["O", 0.4123, 0.9578, 0.8559], ["O", 0.6813, 0.986, 0.8155], ["O", 0.8999, 0.2655, 0.7156], ["O", 0.9762, 0.2565, 0.8691], ["O", 0.1913, 0.336, 0.6253], ["O", 0.2575, 0.5495, 0.8765], ["Ga", 0.3384, 0.3354, 0.6402], ["O", 0.8586, 0.1568, 0.9625], ["Ge", 0.0114, 0.1318, 0.8923]]}, "structure_after_r2scan": {"lattice_angstrom": [[9.567, 5.524, 0.0], [-9.567, 5.524, 0.0], [0.0, 0.0, 47.821]], "sites_fractional": [["Ga", 0.0054, 0.5012, 0.5872], ["Ga", 0.17, 0.8357, 0.586], ["Ga", 0.0011, 0.0031, 0.5852], ["Ga", 0.1692, 0.3347, 0.588], ["Ga", 0.3337, 0.6651, 0.589], ["Ga", 0.3356, 0.1677, 0.5855], ["Ga", 0.5026, 0.499, 0.5858], ["Ga", 0.6716, 0.8351, 0.5862], ["Ga", 0.5001, 0.0032, 0.5864], ["Ga", 0.6738, 0.3362, 0.5872], ["Ga", 0.8417, 0.6715, 0.5877], ["Ga", 0.8353, 0.1674, 0.5846], ["N", 0.1732, 0.6705, 0.5739], ["N", 0.3351, 0.0019, 0.5726], ["N", 0.1697, 0.1681, 0.573], ["N", 0.3369, 0.5031, 0.5735], ["N", 0.501, 0.8343, 0.575], ["N", 0.5046, 0.3336, 0.5736], ["N", 0.6714, 0.6664, 0.5739], ["N", 0.8341, 0.9995, 0.5718], ["N", 0.6667, 0.1677, 0.5727], ["N", 0.8376, 0.5038, 0.5734], ["N", 0.0041, 0.8363, 0.573], ["N", 0.0039, 0.3341, 0.5732], ["Ga", 0.168, 0.6671, 0.5329], ["Ga", 0.3335, 0.0002, 0.5321], ["Ga", 0.167, 0.1673, 0.5324], ["Ga", 0.3333, 0.5006, 0.5329], ["Ga", 0.4995, 0.8331, 0.5333], ["Ga", 0.5012, 0.3335, 0.5325], ["Ga", 0.6678, 0.6665, 0.5328], ["Ga", 0.8333, 0.9998, 0.5318], ["Ga", 0.6663, 0.167, 0.5323], ["Ga", 0.834, 0.5008, 0.5328], ["Ga", 0.0002, 0.8334, 0.5324], ["Ga", 0.0012, 0.3339, 0.5326], ["N", 0.0, 0.5, 0.519], ["N", 0.1667, 0.8333, 0.519], ["N", 0.0, 0.0, 0.519], ["N", 0.1667, 0.3333, 0.519], ["N", 0.3333, 0.6667, 0.519], ["N", 0.3333, 0.1667, 0.519], ["N", 0.5, 0.5, 0.519], ["N", 0.6667, 0.8333, 0.519], ["N", 0.5, 0.0, 0.519], ["N", 0.6667, 0.3333, 0.519], ["N", 0.8333, 0.6667, 0.519], ["N", 0.8333, 0.1667, 0.519], ["Ga", 0.0, 0.5, 0.4781], ["Ga", 0.1667, 0.8333, 0.4781], ["Ga", 0.0, 0.0, 0.4781], ["Ga", 0.1667, 0.3333, 0.4781], ["Ga", 0.3333, 0.6667, 0.4781], ["Ga", 0.3333, 0.1667, 0.4781], ["Ga", 0.5, 0.5, 0.4781], ["Ga", 0.6667, 0.8333, 0.4781], ["Ga", 0.5, 0.0, 0.4781], ["Ga", 0.6667, 0.3333, 0.4781], ["Ga", 0.8333, 0.6667, 0.4781], ["Ga", 0.8333, 0.1667, 0.4781], ["N", 0.1667, 0.6667, 0.4647], ["N", 0.3333, 1.0, 0.4647], ["N", 0.1667, 0.1667, 0.4647], ["N", 0.3333, 0.5, 0.4647], ["N", 0.5, 0.8333, 0.4647], ["N", 0.5, 0.3333, 0.4647], ["N", 0.6667, 0.6667, 0.4647], ["N", 0.8333, 1.0, 0.4647], ["N", 0.6667, 0.1667, 0.4647], ["N", 0.8333, 0.5, 0.4647], ["N", 0.0, 0.8333, 0.4647], ["N", 1.0, 0.3333, 0.4647], ["Ga", 0.1667, 0.6667, 0.4238], ["Ga", 0.3333, 1.0, 0.4238], ["Ga", 0.1667, 0.1667, 0.4238], ["Ga", 0.3333, 0.5, 0.4238], ["Ga", 0.5, 0.8333, 0.4238], ["Ga", 0.5, 0.3333, 0.4238], ["Ga", 0.6667, 0.6667, 0.4238], ["Ga", 0.8333, 1.0, 0.4238], ["Ga", 0.6667, 0.1667, 0.4238], ["Ga", 0.8333, 0.5, 0.4238], ["Ga", 0.0, 0.8333, 0.4238], ["Ga", 1.0, 0.3333, 0.4238], ["N", 0.0, 0.5, 0.4104], ["N", 0.1667, 0.8333, 0.4104], ["N", 0.0, 0.0, 0.4104], ["N", 0.1667, 0.3333, 0.4104], ["N", 0.3333, 0.6667, 0.4104], ["N", 0.3333, 0.1667, 0.4104], ["N", 0.5, 0.5, 0.4104], ["N", 0.6667, 0.8333, 0.4104], ["N", 0.5, 0.0, 0.4104], ["N", 0.6667, 0.3333, 0.4104], ["N", 0.8333, 0.6667, 0.4104], ["N", 0.8333, 0.1667, 0.4104], ["Ga", 0.0, 0.5, 0.3695], ["Ga", 0.1667, 0.8333, 0.3695], ["Ga", 0.0, 0.0, 0.3695], ["Ga", 0.1667, 0.3333, 0.3695], ["Ga", 0.3333, 0.6667, 0.3695], ["Ga", 0.3333, 0.1667, 0.3695], ["Ga", 0.5, 0.5, 0.3695], ["Ga", 0.6667, 0.8333, 0.3695], ["Ga", 0.5, 0.0, 0.3695], ["Ga", 0.6667, 0.3333, 0.3695], ["Ga", 0.8333, 0.6667, 0.3695], ["Ga", 0.8333, 0.1667, 0.3695], ["N", 0.1667, 0.6667, 0.3561], ["N", 0.3333, 1.0, 0.3561], ["N", 0.1667, 0.1667, 0.3561], ["N", 0.3333, 0.5, 0.3561], ["N", 0.5, 0.8333, 0.3561], ["N", 0.5, 0.3333, 0.3561], ["N", 0.6667, 0.6667, 0.3561], ["N", 0.8333, 1.0, 0.3561], ["N", 0.6667, 0.1667, 0.3561], ["N", 0.8333, 0.5, 0.3561], ["N", 0.0, 0.8333, 0.3561], ["N", 1.0, 0.3333, 0.3561], ["H", 0.3333, 1.0, 0.3348], ["H", 0.1667, 0.1667, 0.3348], ["H", 0.3333, 0.5, 0.3348], ["H", 0.5, 0.8333, 0.3348], ["H", 0.6667, 0.6667, 0.3348], ["H", 0.6667, 0.1667, 0.3348], ["H", 0.8333, 0.5, 0.3348], ["H", 0.0, 0.8333, 0.3348], ["H", 1.0, 0.3333, 0.3348], ["Ga", 0.9966, 0.4974, 0.999], ["Ga", 0.1643, 0.8353, 0.0002], ["Ga", 0.9961, 0.994, 0.0005], ["Ga", 0.1649, 0.3317, 0.0003], ["Ga", 0.3322, 0.6681, 0.9997], ["Ga", 0.3295, 0.1684, 0.0005], ["Ga", 0.4984, 0.5047, 0.9994], ["Ga", 0.6659, 0.8333, 0.0017], ["Ga", 0.4988, 0.0043, 0.0009], ["Ga", 0.6653, 0.3352, 0.0007], ["Ga", 0.8333, 0.6616, 0.9989], ["Ga", 0.8349, 0.167, 0.0008], ["N", 0.1653, 0.6668, 0.0121], ["N", 0.3312, 0.002, 0.014], ["N", 0.1618, 0.1625, 0.0134], ["N", 0.3307, 0.502, 0.0134], ["N", 0.4987, 0.8358, 0.0133], ["N", 0.4974, 0.3371, 0.0133], ["N", 0.6689, 0.6675, 0.0131], ["N", 0.8321, 0.9988, 0.0139], ["N", 0.6673, 0.1675, 0.0133], ["N", 0.8321, 0.4972, 0.0138], ["N", 0.9976, 0.8298, 0.0138], ["N", 0.9996, 0.3338, 0.0138], ["Ga", 0.1663, 0.6664, 0.0537], ["Ga", 0.3327, 0.0003, 0.0545], ["Ga", 0.166, 0.166, 0.0543], ["Ga", 0.333, 0.5003, 0.0541], ["Ga", 0.4996, 0.8337, 0.0544], ["Ga", 0.4997, 0.3342, 0.0541], ["Ga", 0.6675, 0.6663, 0.054], ["Ga", 0.8336, 0.0001, 0.0546], ["Ga", 0.6671, 0.167, 0.0543], ["Ga", 0.8335, 0.4999, 0.0542], ["Ga", 0.9995, 0.8326, 0.0543], ["Ga", 0.0002, 0.3339, 0.0542], ["N", 0.0, 0.5, 0.0677], ["N", 0.1667, 0.8333, 0.0677], ["N", 0.0, 0.0, 0.0677], ["N", 0.1667, 0.3333, 0.0677], ["N", 0.3333, 0.6667, 0.0677], ["N", 0.3333, 0.1667, 0.0677], ["N", 0.5, 0.5, 0.0677], ["N", 0.6667, 0.8333, 0.0677], ["N", 0.5, 0.0, 0.0677], ["N", 0.6667, 0.3333, 0.0677], ["N", 0.8333, 0.6667, 0.0677], ["N", 0.8333, 0.1667, 0.0677], ["Ga", 0.0, 0.5, 0.1086], ["Ga", 0.1667, 0.8333, 0.1086], ["Ga", 0.0, 0.0, 0.1086], ["Ga", 0.1667, 0.3333, 0.1086], ["Ga", 0.3333, 0.6667, 0.1086], ["Ga", 0.3333, 0.1667, 0.1086], ["Ga", 0.5, 0.5, 0.1086], ["Ga", 0.6667, 0.8333, 0.1086], ["Ga", 0.5, 0.0, 0.1086], ["Ga", 0.6667, 0.3333, 0.1086], ["Ga", 0.8333, 0.6667, 0.1086], ["Ga", 0.8333, 0.1667, 0.1086], ["N", 0.1667, 0.6667, 0.122], ["N", 0.3333, 1.0, 0.122], ["N", 0.1667, 0.1667, 0.122], ["N", 0.3333, 0.5, 0.122], ["N", 0.5, 0.8333, 0.122], ["N", 0.5, 0.3333, 0.122], ["N", 0.6667, 0.6667, 0.122], ["N", 0.8333, 1.0, 0.122], ["N", 0.6667, 0.1667, 0.122], ["N", 0.8333, 0.5, 0.122], ["N", 0.0, 0.8333, 0.122], ["N", 1.0, 0.3333, 0.122], ["Ga", 0.1667, 0.6667, 0.1629], ["Ga", 0.3333, 1.0, 0.1629], ["Ga", 0.1667, 0.1667, 0.1629], ["Ga", 0.3333, 0.5, 0.1629], ["Ga", 0.5, 0.8333, 0.1629], ["Ga", 0.5, 0.3333, 0.1629], ["Ga", 0.6667, 0.6667, 0.1629], ["Ga", 0.8333, 1.0, 0.1629], ["Ga", 0.6667, 0.1667, 0.1629], ["Ga", 0.8333, 0.5, 0.1629], ["Ga", 0.0, 0.8333, 0.1629], ["Ga", 1.0, 0.3333, 0.1629], ["N", 0.0, 0.5, 0.1763], ["N", 0.1667, 0.8333, 0.1763], ["N", 0.0, 0.0, 0.1763], ["N", 0.1667, 0.3333, 0.1763], ["N", 0.3333, 0.6667, 0.1763], ["N", 0.3333, 0.1667, 0.1763], ["N", 0.5, 0.5, 0.1763], ["N", 0.6667, 0.8333, 0.1763], ["N", 0.5, 0.0, 0.1763], ["N", 0.6667, 0.3333, 0.1763], ["N", 0.8333, 0.6667, 0.1763], ["N", 0.8333, 0.1667, 0.1763], ["Ga", 0.0, 0.5, 0.2172], ["Ga", 0.1667, 0.8333, 0.2172], ["Ga", 0.0, 0.0, 0.2172], ["Ga", 0.1667, 0.3333, 0.2172], ["Ga", 0.3333, 0.6667, 0.2172], ["Ga", 0.3333, 0.1667, 0.2172], ["Ga", 0.5, 0.5, 0.2172], ["Ga", 0.6667, 0.8333, 0.2172], ["Ga", 0.5, 0.0, 0.2172], ["Ga", 0.6667, 0.3333, 0.2172], ["Ga", 0.8333, 0.6667, 0.2172], ["Ga", 0.8333, 0.1667, 0.2172], ["N", 0.1667, 0.6667, 0.2306], ["N", 0.3333, 1.0, 0.2306], ["N", 0.1667, 0.1667, 0.2306], ["N", 0.3333, 0.5, 0.2306], ["N", 0.5, 0.8333, 0.2306], ["N", 0.5, 0.3333, 0.2306], ["N", 0.6667, 0.6667, 0.2306], ["N", 0.8333, 1.0, 0.2306], ["N", 0.6667, 0.1667, 0.2306], ["N", 0.8333, 0.5, 0.2306], ["N", 0.0, 0.8333, 0.2306], ["N", 1.0, 0.3333, 0.2306], ["H", 0.3333, 1.0, 0.252], ["H", 0.1667, 0.1667, 0.252], ["H", 0.3333, 0.5, 0.252], ["H", 0.5, 0.8333, 0.252], ["H", 0.6667, 0.6667, 0.252], ["H", 0.6667, 0.1667, 0.252], ["H", 0.8333, 0.5, 0.252], ["H", 0.0, 0.8333, 0.252], ["H", 1.0, 0.3333, 0.252], ["O", 0.5038, 0.9456, 0.7685], ["O", 0.4842, 0.0349, 0.6252], ["O", 0.4918, 0.5447, 0.9624], ["O", 0.9609, 0.9503, 0.9622], ["Ge", 0.2278, 0.0387, 0.7933], ["Ga", 0.8669, 0.509, 0.9332], ["Ga", 0.4333, 0.6528, 0.8768], ["Ga", 0.0565, 0.3125, 0.6947], ["O", 0.3679, 0.3531, 0.9138], ["O", 0.3255, 0.7813, 0.6773], ["O", 0.4979, 0.4908, 0.6253], ["Ga", 0.4662, 0.0418, 0.8914], ["Ge", 0.3217, 0.0203, 0.6434], ["O", 0.1435, 0.486, 0.679], ["O", 0.9011, 0.4596, 0.8593], ["O", 0.7128, 0.2294, 0.6772], ["Ge", 0.369, 0.3312, 0.8783], ["Ga", 0.8264, 0.2996, 0.8805], ["O", 0.8519, 0.8002, 0.9119], ["O", 0.0108, 0.692, 0.9164], ["O", 0.1664, 0.8456, 0.9612], ["O", 0.936, 0.1532, 0.6742], ["O", 0.9983, 0.4285, 0.7613], ["O", 0.4238, 0.2236, 0.863], ["O", 0.1506, 0.3159, 0.9628], ["Ge", 0.3227, 0.8416, 0.7594], ["O", 0.6739, 0.9931, 0.6637], ["O", 0.2655, 0.3916, 0.7753], ["O", 0.0731, 0.2797, 0.9148], ["O", 0.7409, 0.3713, 0.7297], ["Ga", 0.6176, 0.5753, 0.8394], ["O", 0.4965, 0.1857, 0.9131], ["O", 0.1096, 0.0768, 0.9116], ["O", 0.156, 0.9731, 0.8274], ["O", 0.1779, 0.6869, 0.8353], ["O", 0.2982, 0.2956, 0.6785], ["O", 0.7674, 0.1204, 0.762], ["O", 0.4436, 0.6001, 0.6738], ["O", 0.3601, 0.663, 0.6286], ["Ge", 0.4926, 0.1897, 0.9484], ["O", 0.1822, 0.8738, 0.6245], ["O", 0.1367, 0.0933, 0.7713], ["Ga", 0.0034, 0.8618, 0.6441], ["O", 0.5797, 0.1336, 0.8242], ["O", 0.4155, 0.0627, 0.6764], ["O", 0.8706, 0.8671, 0.6699], ["O", 0.0864, 0.42, 0.8255], ["Ge", 0.8897, 0.8994, 0.7063], ["O", 0.5783, 0.8396, 0.8659], ["O", 0.3701, 0.8755, 0.9094], ["O", 0.9817, 0.4699, 0.9609], ["O", 0.3647, 0.7134, 0.9598], ["O", 0.8008, 0.128, 0.6216], ["Ge", 0.4129, 0.9316, 0.6979], ["O", 0.471, 0.5066, 0.8655], ["O", 0.8183, 0.0213, 0.9095], ["O", 0.1997, 0.271, 0.8624], ["Ga", 0.828, 0.9867, 0.9462], ["O", 0.3452, 0.1765, 0.6255], ["O", 0.3897, 0.187, 0.7969], ["O", 0.5813, 0.0052, 0.7133], ["O", 0.7601, 0.5116, 0.9023], ["O", 0.6591, 0.8414, 0.9617], ["Ga", 0.4481, 0.4048, 0.7052], ["O", 0.7023, 0.5791, 0.7737], ["Ge", 0.8351, 0.3044, 0.7492], ["O", 0.7782, 0.9669, 0.715], ["Ge", 0.0162, 0.535, 0.8305], ["Ga", 0.2179, 0.1154, 0.6958], ["Ga", 0.755, 0.4737, 0.7928], ["O", 0.8831, 0.6819, 0.6265], ["Ga", 0.984, 0.8106, 0.9414], ["O", 0.4722, 0.0233, 0.9623], ["O", 0.538, 0.7083, 0.9106], ["O", 0.2847, 0.6709, 0.7567], ["Ga", 0.6918, 0.822, 0.8031], ["Ge", 0.6693, 0.6568, 0.7464], ["O", 0.6789, 0.8165, 0.6249], ["Ge", 0.2956, 0.6177, 0.6652], ["Ge", 0.5081, 0.6898, 0.946], ["O", 0.6342, 0.4301, 0.8244], ["O", 0.0575, 0.0258, 0.7158], ["O", 0.3047, 0.9057, 0.7265], ["Ge", 0.5785, 0.9896, 0.846], ["O", 0.8698, 0.8654, 0.808], ["O", 0.9152, 0.9877, 0.8654], ["O", 0.3381, 0.1858, 0.9614], ["Ga", 0.5337, 0.6627, 0.6403], ["Ga", 0.9598, 0.8887, 0.8398], ["O", 0.8566, 0.3412, 0.9177], ["O", 0.6534, 0.1162, 0.8751], ["Ge", 0.2228, 0.2534, 0.7525], ["Ga", 0.8713, 0.5097, 0.64], ["Ga", 0.6507, 0.9471, 0.7448], ["O", 0.1684, 0.9915, 0.6656], ["O", 0.2308, 0.8871, 0.7827], ["Ga", 0.3209, 0.8529, 0.9446], ["O", 0.1572, 0.3352, 0.7277], ["Ga", 0.9805, 0.318, 0.9424], ["Ga", 0.6418, 0.1078, 0.7902], ["O", 0.5561, 0.6671, 0.8187], ["O", 0.0184, 0.7887, 0.8636], ["Ge", 0.7665, 0.1035, 0.6929], ["O", 0.5129, 0.551, 0.7291], ["O", 0.8593, 0.646, 0.9616], ["O", 0.7108, 0.3376, 0.6253], ["O", 0.7583, 0.7051, 0.8636], ["Ga", 0.7463, 0.8521, 0.8859], ["O", 0.9732, 0.9879, 0.6233], ["O", 0.9317, 0.5764, 0.8054], ["O", 0.7272, 0.3026, 0.7804], ["Ga", 0.1802, 0.4804, 0.7586], ["Ga", 0.667, 0.1535, 0.641], ["Ge", 0.7275, 0.3848, 0.6938], ["O", 0.5769, 0.3878, 0.6853], ["Ga", 0.4974, 0.2438, 0.8281], ["Ga", 0.829, 0.9969, 0.6443], ["O", 0.0207, 0.5148, 0.6244], ["Ga", 0.2099, 0.2411, 0.9337], ["O", 0.6468, 0.3252, 0.9624], ["O", 0.6564, 0.8002, 0.7629], ["O", 0.3338, 0.2321, 0.7274], ["Ge", 0.879, 0.6798, 0.8896], ["Ge", 0.1331, 0.3872, 0.8585], ["O", 0.8685, 0.5228, 0.6774], ["O", 0.8164, 0.7401, 0.724], ["Ga", 0.1993, 0.8474, 0.8471], ["O", 0.3954, 0.9465, 0.8564], ["O", 0.6635, 0.9729, 0.8154], ["O", 0.8841, 0.2513, 0.7159], ["O", 0.96, 0.2466, 0.8693], ["O", 0.1888, 0.3335, 0.6252], ["O", 0.2441, 0.5411, 0.8773], ["Ga", 0.3341, 0.3315, 0.6408], ["O", 0.8522, 0.1509, 0.9625], ["Ge", 0.9975, 0.1234, 0.8921]]}, "definitions": "The barrier for holes is the channel's valence edge less the insulator's, and that for electrons is the insulator's conduction edge less the channel's. By our own rule, the glass's valence edge passes over one filled level for every 20 anions, which in oxides usually puts it 0.2 to 0.7 eV under the highest, and with nitrogen can put it further. Its conduction edge passes over up to as many empty levels that are spread over fewer than ten atoms.", "run_times": ["r²SCAN and HSE06 on the channel's crystal (4 atoms): 11 s on 16 vCPUs (Intel Xeon).", "melt, quench and vibrations of the glass with PET-MAD, 6 runs (116 atoms): 2,116 to 2,447 s each on 4 vCPUs (AMD EPYC).", "r²SCAN relaxation of the glass in the DFT code, 6 runs (116 atoms): 174 to 456 s each on 16 vCPUs (AMD EPYC, Intel Xeon).", "levels of the glass in the DFT code, once with HSE06 and twice with dielectric-dependent PBE0, 6 runs (116 atoms): 401 to 1,393 s each on 16 vCPUs (AMD EPYC).", "melt and quench of the insulator on the channel with PET-MAD, 10 runs (304 atoms): 1,415 to 4,714 s each on 16 vCPUs (AMD EPYC).", "r²SCAN relaxation of the stack in the DFT code, 10 runs (394 atoms): 307 to 777 s each on 16 vCPUs (AMD EPYC, Intel Xeon)."]}